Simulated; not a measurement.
{"formula": "FeNi4Rh4", "space_group": "I4/mmm", "property": "Bader charges", "method": {"name": "r²SCAN, with Bader's analysis of the density", "program": "our DFT code", "known_error": "In our tests on over 100 crystals, our DFT code's and VASP's mean charges of an element differed by 0.01 e in the median, and by about 0.3 e at most, in perchlorates, where our DFT code's match a calculation with all the electrons."}, "notes": ["A Bader charge is not an oxidation state: in a salt it's usually smaller, and in an alloy it also counts how the atoms share the space.", "Our own script averages the atoms' charges, and gives any maximum of the density on a bond between two like atoms of a non-metal or metalloid to those atoms.", "Electrons between the atoms, as in an electride, count as an atom's unless the density has a maximum there.", "The remaining notes are on the crystal's structure and ground state.", "r²SCAN puts the magnetic metals Cr, Fe and Co too low in energy beside many of their compounds, so one that has been made can seem unstable, most of all where that element is among its competing phases.", "r²SCAN can give a metal moments that are too large, or that the real one lacks, and can choose the wrong order."], "caution": "The crystal's structure or ground state is in some doubt; see the notes after the results.", "structure": {"cell": {"a": 7.858, "c": 3.609}, "sites": [["Fe", "2a", 0, 0, 0], ["Ni", "8i", 0.3405, 0, 0], ["Rh", "8h", 0.3333, 0.3333, 0]], "relaxed_in": "r²SCAN", "starting_structure": "a calculated one from the Alexandria database"}, "values": {"mean_charges_e": {"Fe": 0.67, "Ni": 0.1, "Rh": -0.26}, "mean_basin_volumes_Å3": {"Fe": 9.9, "Ni": 10.8, "Rh": 14.6}}, "ground_state": {"method": "r²SCAN", "program": "our DFT code", "energy_above_hull_meV_per_atom": 51, "magnetic_order": "ferromagnetic"}, "notes_on_the_results": {"notes": ["The remaining notes are on the crystal's structure and ground state.", "The ground state leaves out spin–orbit coupling, which is strong on Rh, and can change or remove the moments, and with them the order and any gap."]}, "run_times": {"this_property": ["Our DFT code, r²SCAN single point with Bader charges (9 atoms, 1,029 k-points, spin-polarised): 45 s on 16 vCPUs (Intel Xeon)."]}}